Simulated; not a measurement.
{"formula": "HfH2", "space_group": "I4/mmm", "property": "optical response and colour of a metal", "method": {"name": "r²SCAN", "program": "dft", "known_error": "In our tests on 21 metals, its reflectance near 633 nm missed the measured one by 4 percentage points in the median, but by 19 to 28 in copper, TiN and AuAl₂, and in an earlier test by 38 in VN."}, "notes": ["The spectrum is that of independent particles, without local fields or spin–orbit coupling. The free electrons' damping isn't calculated, but taken as 0.1 eV. The transitions between bands are smeared by 0.1 eV, and their lifetimes, which would smooth peaks and dips, are left out.", "A reflectance is a flat surface's at normal incidence, and the colour is that of its mirror reflection in daylight. They and ε are means over polarisations. The film is free-standing and has that mean ε, and the sunlight is AM1.5G. The sphere is far smaller than the wavelength, and a value for a range is a mean over photon energy.", "The lowest plasmon is taken as the first energy at which ε₁ rises through zero with an ε₂ under 2, or under 5 if that zero is sharp. The strongest peak of energy loss can lie far higher. Over 8 eV ε₁ often grazes zero, so the plasmon can be many eV wide, and another zero could have counted. Its energy hasn't been tested against measurement."], "values": {"unscreened_plasma_energy_of_free_electrons_eV": 4.08, "polarisation_of_plasmon_and_onset": "none, as they are those of the mean ε", "lowest_plasmon_eV": 10.41, "interband_onset_eV": null, "reflectance_percent": {"450 nm": 46, "550 nm": 49, "633 nm": 51, "650 nm": 52}, "permittivity_at_633_nm": {"ε1": 0.08, "ε2": 18}, "interband_ε2": {"0.5 eV": 34, "0.75 eV": 33, "1 eV": 26, "1.25 eV": 25, "1.5 eV": 23, "2 eV": 17, "3 eV": 12, "5 eV": 4.8}, "colour_CIELAB": {"L*": 76, "a*": 0, "b*": 3, "C*": 3}, "sunlight_absorbed_by_an_opaque_piece_percent": 46, "daylight_through_a_10_nm_film_percent": 28, "width_of_hyperbolic_range_eV": 0.0, "absorption_of_a_small_sphere_in_water_um2_per_um3": {"400 to 700 nm": 17, "700 to 1350 nm": 5.9}, "mean_interband_ε2_from_800_to_2500_nm": 28}, "structure": {"cell": {"a": 3.465, "c": 4.308}, "sites": [["Hf", "2a", 0, 0, 0], ["H", "4d", 0, 0.5, 0.25]], "relaxed_in": "r²SCAN", "starting_structure": "a measured one from the Crystallography Open Database"}, "ground_state": {"method": "r²SCAN", "program": "dft", "energy_above_hull_meV_per_atom": 0, "magnetic_order": "none"}, "notes_on_the_results": {"notes": ["The mean ε₁ first rises through zero at 1.08 eV, but with an ε₂ of 27 that is too damped to count as a plasmon. The lowest zero that is sharp, or has little loss, is the plasmon at 10.41 eV.", "Up to 8 eV, the mean ε₂ of the transitions between bands has local peaks of 34 at 0.6 eV and 6.0 at 5.8 eV. It is already over 1 at 0.3 eV, the lowest energy that is looked at, so no onset is given. A clear window, in which it stays under 1 just above the plasmon, is looked for only where the plasmon lies under 5 eV.", "At 633 nm, by axis, ε is 0.27 + 16i across c and −0.30 + 20i along c. Depending on the polarisation, it reflects 50% across c and 54% along c, a contrast of 4 points.", "Between 0.5 and 5 eV, a small sphere of it in water absorbs with its most prominent peak at 4.80 eV, where its cross-section for each volume is 75 μm² per μm³ and ε is −2.7 + 6.6i for the polarisation that absorbs most. The sphere's plasmon needs ε₁ near −3.5 and a small ε₂.", "From 1.34 eV to 2.48 eV, ε₁ is negative for one polarisation and positive for another, and that is the widest of several such stretches. But to count as hyperbolic it has to be larger in size than ε₂ in both, and no such range is 0.05 eV wide. Within that stretch it comes nearest at 2.39 eV, where ε is 0.85 + 15i across c and −0.87 + 16i along c."]}, "run_times": {"this_property": ["r²SCAN single point with independent-particle optics (3 atoms, 13×13×13 k-mesh, 16 empty bands): 2.0 min on 4 vCPUs (AMD EPYC)."]}}